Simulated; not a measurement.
{"formula": "MgRuGa5", "space_group": "P4/mmm", "property": "Mössbauer parameters", "of": {"nucleus": "99Ru"}, "method": {"name": "r²SCAN", "program": "dft", "known_error": "In our tests its isomer shifts missed 11 measured ones by 0.06 mm/s on average, of a range of 1.9."}, "notes": ["The parameters are for atoms at rest. Velocities are for the γ ray of 89.4 keV. The coupling is eQVzz, for the excited level's tabulated quadrupole moment Q of +231 mb (Stone, IAEA, INDC(NDS)-0833, 2021).", "The isomer shift is against Ru metal, from the density at the nucleus by a straight line that is fitted to the measured shifts of 11 sites. Four of those are complex ions, which we calculated in salts of our own choice. We haven't compared this nucleus's calculated couplings with measured ones."], "structure": {"cell": {"a": 4.487, "c": 5.854}, "sites": [["Mg", "1a", 0, 0, 0], ["Ru", "1b", 0, 0, 0.5], ["Ga", "1c", 0.5, 0.5, 0], ["Ga", "4i", 0, 0.5, 0.2839]], "relaxed_in": "r²SCAN", "starting_structure": "a calculated one from the Alexandria database"}, "values": {"sites": {"Ru": {"isomer_shift_mm_per_s": -0.41, "quadrupole_coupling_mm_per_s": 0.4, "Vzz_1e21_V_per_m2": 5.22, "asymmetry": 0, "Vzz_axis": "along c"}}}, "ground_state": {"method": "r²SCAN", "program": "dft", "energy_above_hull_meV_per_atom": 108, "magnetic_order": "none"}, "notes_on_the_results": {"notes": ["By Löwdin's projections, Ru's d orbitals hold 7.64 electrons, and dxy + dx²−y² − (dxz + dyz)/2 − dz² is −0.01, with z along the axis of Vzz. These counts move charge from anions to cations, so they compare only between sites with like neighbours, and to about 0.03 electron. A positive imbalance makes Vzz more positive, but uneven p orbitals, which aren't counted, often outweigh it."]}, "run_times": {"this_property": ["r²SCAN single point with electric field gradients (7 atoms, 3,240 k-points): 12 s on 16 vCPUs (AMD EPYC).", "r²SCAN single point with electric field gradients (7 atoms, 1,568 k-points): 25 s on 4 vCPUs (AMD EPYC).", "r²SCAN single point (7 atoms, 768 k-points): 21 s on 4 vCPUs (AMD EPYC).", "Together these used 6.3 vCPU-minutes."]}}